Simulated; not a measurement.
{"material": "amorphous Zr₂Al₂O₇", "defect": "Ti in place of Zr", "method": "These results are calculated by density functional theory, in the hybrid HSE06 unless a key names another functional. The film is modelled by 6 periodic cells, with no surface, which were chosen from 8 for a low energy and a wide gap. First the learned potential PET-MAD-S 1.6 quenched them from the melt at about 60 K/ps, with springs to keep hot anions from pairing. r²SCAN then aged each by keeping whichever of over 100 local disturbances lowered it, and r²SCAN+rVV10 relaxed it to zero stress. Plain r²SCAN then relaxed its atoms once more. Each site is a random Zr atom of a cell. The film only relaxes about the defect, and isn't melted or annealed with it, so an impurity that was there during growth may be bonded otherwise. Our plane-wave PAW DFT code relaxed each charge at fixed volume and spin, first in r²SCAN (500 eV) from distorted starts and from the neighbouring charges' structures, and then in HSE06 (450 eV) from the best of those, at Γ. Spin–orbit coupling and zero-point motion are left out. Charged cells have Kumagai and Oba's correction, and vertical levels that of Gake et al., both in our own code, with the film's dielectric constants from perturbation theory in r²SCAN, at Γ in one to three of its cells.", "known_error": "In our tests, mostly on vacancies, H and main-group guests in oxides and nitrides, a site's thermodynamic level in HSE06 moved by 0.05 eV in VASP at the same structures (root mean square), by 0.2 in a cell four times as large, and by 0.2 with 60% more starts, which moved a mean of six sites by 0.1. Most hardly moved, and a few by 1 eV or more. Those starts moved HSE06's vertical levels by 0.4 eV, and formation energies in both HSE06 and r²SCAN by 0.2, apart from two sites in Si₃N₄. Where we compared them, HSE06's gaps of such cells lay from about 1.5 eV under measured ones (SiO₂ and AlN) to about 1 over (Nb₂O₅), so whether a level near an edge is in a real film's gap isn't settled.", "check_against_measurements": "In HSE06, eleven vertical levels in amorphous oxides were 0.9 eV from measured absorption, photoemission and detrapping energies (root mean square), which misses our bar of 0.6, though an absorption also has the attraction that these leave out. The error in a change was 1.2 eV, against 2.1 for predicting none. HSE06's thermodynamic levels in two silicate glasses failed against redox potentials in melts: under 80% of pairs were in order, and changes were worse than predicting none. A melt compensates each charge and these cells don't, and the errors follow the defect's charge, by about 1 eV for each unit.", "definitions": "A level is the Fermi level at which two relaxed charges are equal in energy, whatever barrier lies between them. A vertical level keeps the atoms of its first charge, and has no attraction between electron and hole. Each method's edges are its own highest filled and lowest empty levels of the same cell with nothing added. They can be tail states, and they and the film's own traps can lie on the miscoordinated atoms that a fast quench leaves. U is the level at which a charge gains an electron less that at which it loses one. It is given only at sites where every carrier is on or beside the defect, and the spin on the Ti changes in both steps with no bond between anions made or broken, so its mean needn't be the difference of the mean levels. A carrier counts as spread if under about half of it lies in a sphere of 15 atoms' volume. So small a cell can't hold a shallow, hydrogen-like state. A state with no unpaired electron is spin-restricted. Each method has its own state of each charge, which is the lowest that it found, except that one with a spread carrier has to be 0.7 eV lower to count, and one with a carrier trapped elsewhere 0.5 eV. Charges that weren't tried can be lower, as the film itself can trap further carriers. A bond is any contact within 0.45 Å of the covalent radii's sum that no third atom bridges at over 80°. Formation energies have the Fermi level at the method's own valence edge, and exchange atoms with ω-Ti and ω-Zr. They leave out what the glass itself gained, where undoing the defect shows a gain. If the Ti held all the change, its formal valence would be the charge plus 4. An atom's spin or share is that in its Voronoi cell.", "charges_tried": ["+1", "0", "−1", "−2"], "site": "6 of 6", "place_angstrom": [0.23, 2.64, 8.04], "bonds_of_the_Zr_that_was_there_in_r2scan": "O at 1.94, O at 2.05, O at 2.10, O at 2.15, O at 2.18, O at 2.24, O at 2.79 Å", "the_host_cells_atoms_by_number_of_bonds_in_r2scan": {"Al": {"4": 12, "5": 7, "6": 1}, "O": {"2": 2, "3": 62, "4": 5, "5": 1}, "Zr": {"5": 2, "6": 11, "7": 6, "8": 1}}, "structure_before_relaxing_made_from_the_r2scan_host": {"lattice_angstrom": [[11.048, -0.117, -0.36], [-0.117, 11.041, 0.111], [-0.36, 0.111, 11.042]], "positions_angstrom": {"Al1": [9.02, 8.22, 4.74], "Al2": [2.65, 10.62, 2.35], "Al3": [5.67, 11.03, 6.75], "Al4": [3.94, 6.44, 6.28], "Al5": [9.62, 8.71, 8.34], "Al6": [8.91, 4.61, 0.63], "Al7": [7.13, 10.67, 3.68], "Al8": [0.46, 10.47, 6.82], "Al9": [2.37, 8.99, 0.42], "Al10": [9.7, 0.18, 9.19], "Al11": [9.42, 9.19, 0.56], "Al12": [5.94, 4.72, 7.82], "Al13": [8.61, 5.56, 3.72], "Al14": [2.95, 0.6, 6.79], "Al15": [5.96, 3.73, -0.02], "Al16": [3.17, 3.67, 6.39], "Al17": [4.29, 1.49, 4.34], "Al18": [1.43, 1.29, 10.84], "Al19": [8.94, 4.15, 6.28], "Al20": [6.25, 3.6, 3.49], "O21": [9.26, 1.82, 7.86], "O22": [4.35, 4.64, -0.03], "O23": [7.74, 8.59, 0.64], "O24": [0.22, 1.42, 3.34], "O25": [2.82, 5.28, 5.41], "O26": [0.23, 1.05, 9.61], "O27": [1.49, 5.88, 9.6], "O28": [1.78, 10.68, 0.77], "O29": [10.72, 8.59, 4.51], "O30": [8.55, 9.6, 3.78], "O31": [1.68, 7.55, 1.0], "O32": [3.62, 2.22, 7.44], "O33": [5.72, 3.59, 1.79], "O34": [7.41, 3.96, 7.15], "O35": [0.45, 3.9, 3.93], "O36": [10.13, 4.37, 7.55], "O37": [9.65, 5.37, 5.15], "O38": [1.59, 2.4, 1.07], "O39": [5.91, 9.32, 3.54], "O40": [2.02, 10.0, 6.14], "O41": [4.87, 10.57, 10.47], "O42": [3.09, 2.7, 4.82], "O43": [5.23, 8.0, 10.44], "O44": [5.68, 3.58, 9.15], "O45": [5.26, 7.21, 1.98], "O46": [4.41, 4.82, 7.06], "O47": [6.75, -0.06, 1.81], "O48": [1.39, 3.78, 6.79], "O49": [5.86, 2.08, 4.12], "O50": [8.96, 2.95, 1.48], "O51": [6.36, 1.15, 7.88], "O52": [6.65, 2.02, -0.24], "O53": [7.15, 5.06, 0.29], "O54": [8.7, 8.13, 6.46], "O55": [7.9, 3.97, 3.88], "O56": [1.0, 6.65, 3.8], "O57": [8.74, 3.92, 9.99], "O58": [5.43, 5.19, 3.74], "O59": [5.74, 6.82, 6.0], "O60": [4.36, 0.34, 5.65], "O61": [9.51, 10.76, 1.37], "O62": [3.49, 7.51, 7.73], "O63": [1.48, 9.86, 3.4], "O64": [1.16, 7.09, 6.46], "O65": [2.97, 2.02, 10.27], "O66": [9.52, 2.61, 5.52], "O67": [2.39, 8.85, 9.79], "O68": [6.97, 10.97, 5.52], "O69": [7.81, 7.06, 4.05], "O70": [10.34, 8.38, 1.8], "O71": [2.74, 4.47, 2.14], "O72": [0.64, 3.54, 9.71], "O73": [1.23, 1.02, 7.15], "O74": [7.97, 8.18, 8.98], "O75": [3.69, 7.66, 4.8], "O76": [0.21, 9.27, 8.04], "O77": [6.46, 6.23, 8.55], "O78": [0.48, 5.0, 0.7], "O79": [8.52, 1.05, 3.35], "O80": [5.72, 9.39, 7.47], "O81": [10.39, -0.08, 5.23], "O82": [10.4, 7.07, 8.55], "O83": [3.71, 9.41, 1.6], "O84": [3.69, 10.89, 8.27], "O85": [8.41, 0.96, 10.11], "O86": [9.07, 6.34, 10.84], "O87": [3.33, 1.05, 2.92], "O88": [9.8, 9.58, 10.03], "O89": [9.45, 5.4, 2.22], "O90": [9.04, 10.43, 7.76], "Zr91": [1.86, 2.72, 3.06], "Zr92": [5.63, 7.43, 3.99], "Zr93": [5.73, 9.27, 1.1], "Zr94": [1.75, 8.39, 4.85], "Zr95": [8.14, 1.14, 1.0], "Zr96": [4.26, 9.05, 9.01], "Zr97": [6.95, 7.81, 7.28], "Zr98": [9.71, 2.69, 3.41], "Zr99": [2.29, 4.18, 0.01], "Zr100": [0.19, 6.7, 1.95], "Zr101": [4.57, 1.44, 9.24], "Zr102": [10.38, 5.26, 9.42], "Zr103": [4.54, 5.3, 1.92], "Zr104": [7.62, 2.53, 8.98], "Zr105": [0.82, 5.32, 5.46], "Zr106": [10.43, 10.3, 3.2], "Zr107": [8.82, 0.69, 6.12], "Zr108": [1.4, 7.54, 8.45], "Zr109": [7.1, 7.05, 10.41], "Ti110": [0.23, 2.64, 8.04]}}, "gap_in_hse06_ev": 5.43, "gap_in_r2scan_ev": 4.22, "levels": [{"charges": "+1/0", "above_valence_edge_in_hse06_ev": 0.67, "below_conduction_edge_in_hse06_ev": 4.76, "above_valence_edge_in_r2scan_ev": 0.02, "notes_on_hse06": ["Here the spin changes on the atoms beside the Ti, and hardly on the Ti itself."]}, {"charges": "0/−1", "above_valence_edge_in_hse06_ev": 3.97, "below_conduction_edge_in_hse06_ev": 1.46, "above_valence_edge_in_r2scan_ev": 3.49}, {"charges": "−1/−2", "above_valence_edge_in_hse06_ev": 4.82, "below_conduction_edge_in_hse06_ev": 0.61, "above_valence_edge_in_r2scan_ev": 3.92, "notes_on_hse06": ["Here a carrier lies mainly on the film's atoms beyond the defect's first neighbours at charge −2, in a trap that the film has anyway or that the defect made."]}], "vertical_levels": [{"from_charge": "+1", "to_charge": "0", "above_valence_edge_in_hse06_ev": 2.5, "below_conduction_edge_in_hse06_ev": 2.93}, {"from_charge": "0", "to_charge": "−1", "above_valence_edge_in_hse06_ev": 5.13, "below_conduction_edge_in_hse06_ev": 0.31}, {"from_charge": "−1", "to_charge": "0", "above_valence_edge_in_hse06_ev": 2.82, "below_conduction_edge_in_hse06_ev": 2.61}], "states_in_hse06": [{"charge": "+1", "unpaired_electrons": 1, "carriers": "on or beside the defect", "lowest_of_the_charges_tried_at_fermi_levels": "below 0.67 eV", "formation_energy_in_r2scan_ev": 1.29, "correction_included_in_hse06_ev": 0.03, "bonds_of_the_added_Ti": "O at 1.78, O at 1.82, O at 1.97, O at 1.99, O at 2.13 Å", "atoms_with_most_spin": [{"atom": "O26", "spin": 0.73, "from_the_added_atom_angstrom": 2.7, "bonds": "Al at 1.76, Al at 1.78 Å"}, {"atom": "O72", "spin": 0.18, "from_the_added_atom_angstrom": 1.8, "bonds": "Ti at 1.78, Zr at 2.15, Zr at 2.66 Å"}], "unpaired_electrons_tried_in_either_method": [1], "starts": {"HSE06": 4, "r²SCAN": 9}, "largest_force_ev_per_angstrom": 0.033, "relaxed_positions_of_atoms_that_moved_over_0.15_angstrom": {"Al18": [1.56, 1.29, 10.92], "O21": [9.4, 1.78, 7.91], "O26": [0.22, 0.88, 9.85], "O27": [1.43, 5.67, 9.48], "O65": [3.07, 2.05, 10.38], "O72": [0.74, 3.14, 9.57], "O73": [1.11, 1.09, 7.31], "Ti110": [0.26, 2.77, 7.9]}}, {"charge": "0", "unpaired_electrons": 0, "lowest_of_the_charges_tried_at_fermi_levels": "above 0.67 eV and below 3.97 eV", "formation_energy_in_r2scan_ev": 1.31, "bonds_of_the_added_Ti": "O at 1.77, O at 1.92, O at 2.02, O at 2.06, O at 2.08, O at 2.19 Å", "unpaired_electrons_tried_in_either_method": [0], "starts": {"HSE06": 2, "r²SCAN": 7}, "largest_force_ev_per_angstrom": 0.017, "relaxed_positions_of_atoms_that_moved_over_0.15_angstrom": {"O66": [9.36, 2.6, 5.43]}}, {"charge": "−1", "unpaired_electrons": 1, "carriers": "on or beside the defect", "lowest_of_the_charges_tried_at_fermi_levels": "above 3.97 eV and below 4.82 eV", "formation_energy_in_r2scan_ev": 4.8, "correction_included_in_hse06_ev": 0.2, "bonds_of_the_added_Ti": "O at 1.90, O at 2.00, O at 2.08, O at 2.16, O at 2.19, O at 2.19 Å", "atoms_with_most_spin": [{"atom": "Ti110", "spin": 0.89}], "unpaired_electrons_tried_in_either_method": [1], "starts": {"HSE06": 1, "r²SCAN": 9}, "largest_force_ev_per_angstrom": 0.025, "relaxed_positions_of_atoms_that_moved_over_0.15_angstrom": {"O66": [9.36, 2.59, 5.44]}}, {"charge": "−2", "unpaired_electrons": 2, "carriers": "some trapped elsewhere in the film", "lowest_of_the_charges_tried_at_fermi_levels": "above 4.82 eV", "formation_energy_in_r2scan_ev": 8.73, "correction_included_in_hse06_ev": 0.51, "bonds_of_the_added_Ti": "O at 1.91, O at 2.00, O at 2.08, O at 2.15, O at 2.17, O at 2.19 Å", "atoms_with_most_spin": [{"atom": "Ti110", "spin": 0.89}, {"atom": "Zr92", "spin": 0.35, "from_the_added_atom_angstrom": 8.2, "bonds": "O at 2.03, O at 2.10, O at 2.13, O at 2.15, O at 2.25, O at 2.30 Å"}, {"atom": "Zr97", "spin": 0.28, "from_the_added_atom_angstrom": 6.9, "bonds": "O at 2.01, O at 2.01, O at 2.03, O at 2.06, O at 2.12 Å"}], "other_minima": [{"uncorrected_energy_over_this_in_hse06_ev": 0.53, "unpaired_electrons": 2, "carriers": "on or beside the defect"}], "unpaired_electrons_tried_in_either_method": [0, 2], "starts": {"HSE06": 2, "r²SCAN": 12}, "largest_force_ev_per_angstrom": 0.039, "relaxed_positions_of_atoms_that_moved_over_0.15_angstrom": {"O46": [4.31, 4.78, 7.17], "O59": [5.68, 6.61, 6.06], "O66": [9.38, 2.59, 5.43]}}]}